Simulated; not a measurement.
{"formula": "Ti4Ni3Pd2", "space_group": "C2/m", "property": "relaxed structure and formation energy", "method": {"name": "r²SCAN", "program": "dft", "known_error": "On magnetic metals in our tests, it missed measured formation enthalpies by 0.08 eV per atom and volumes by 2% on average. Its competing phases and elements may have used any of our builds. Put on one zero, their energies agreed within 0.13 meV per atom in nine of ten, but about one magnetic run in fifty ended in another state."}, "notes": ["A learned potential took the relaxation's first steps, and DFT finished it. No distortion of lower symmetry was looked for, except any that an order of spins or orbitals brings, so the crystal may be unstable against one.", "The hull is built from a list of measured and predicted phases of these elements, in the same method. Most of those were relaxed by a learned potential and then loosely by DFT, which in a few left the potential's cell as it was.", "In our tests the cohesive energies of 22 transition metals missed by 0.4 eV per atom on average, and a compound carries its elements' errors in proportion.", "The states at the Fermi level are averaged over about 0.1 eV.", "A label such as Ti1 counts that element's sites, in the structure's order.", "The formation energy is relative to ω-Ti (lower in r²SCAN than its usual form), ferromagnetic fcc Ni and fcc Pd (ferromagnetic in r²SCAN, unlike the real metal; the moments lower that metal by about 10 meV per Pd atom).", "Our list of phases has no other structure of this formula, so none was compared.", "r²SCAN can give a metal moments that are too large, or that the real one lacks, and can choose the wrong order."], "caution": "Some of these results are doubtful; see the notes after them.", "values": {"formation_energy_eV_per_atom": -0.397, "energy_above_hull_meV_per_atom": 93, "cohesive_energy_eV_per_atom": 4.94, "band_gap_eV": 0.0, "states_at_fermi_level_per_eV_per_atom": 0.77, "unenhanced_sommerfeld_coefficient_mJ_per_K2_per_mol_of_atoms": 1.8, "density_g_per_cm3": 7.72, "volume_Å3_per_atom": 13.87, "magnetic_order": "ferromagnetic", "kind_of_order_is_decided_in_this_method": false, "net_moment_μB_per_formula_unit": 2.49, "dimensions_of_bonding": 3, "is_polar": false, "nearest_neighbours_Å": {"Ni–Ni": 2.52, "Ti–Ni": 2.52, "Ti–Pd": 2.62}, "neighbours": {"Ti1": "6 Ni at 2.52 to 2.75 Å, 3 Pd (2 at 2.62 and 1 at 2.83 Å) and 3 Ti (1 at 2.71 and 2 at 2.85 Å) [cuboctahedron]", "Ti2": "4 Ni (2 at 2.64 and 2 at 2.73 Å), 4 Pd (2 at 2.67, 1 at 2.70 and 1 at 2.74 Å) and 4 Ti (2 at 2.74 and 2 at 2.85 Å) [cuboctahedron]", "Ni1": "8 Ti (4 at 2.64, 2 at 2.73 and 2 at 2.75 Å) and 4 Pd at 2.77 Å [cuboctahedron]", "Ni2": "3 Ni (1 at 2.52 and 2 at 2.78 Å), 6 Ti at 2.52 to 2.74 Å and 3 Pd (2 at 2.69 and 1 at 2.72 Å) [cuboctahedron]", "Pd": "7 Ti at 2.62 to 2.83 Å and 5 Ni (2 at 2.69, 1 at 2.72 and 2 at 2.77 Å) [cuboctahedron]"}, "shortest_distances_of_other_pairs_Å": {"Pd–Pd": 3.81}, "lowest_mixture_of_other_formulas": [{"formula": "Ti2Ni2Pd", "space_group": "P4/mbm", "share_of_atoms": 0.833, "formation_energy_eV_per_atom": -0.498, "structure_is_from": "Alexandria"}, {"formula": "Ti2Pd", "space_group": "I4/mmm", "share_of_atoms": 0.167, "formation_energy_eV_per_atom": -0.453, "structure_is_from": "the Materials Project"}], "energy_above_that_mixture_meV_per_atom": 93}, "structure": {"cell": {"a": 8.42, "b": 3.809, "c": 8.146, "beta": 107.18}, "sites": [["Ti", "4i", 0.0305, 0, 0.3459], ["Ti", "4i", 0.3393, 0, 0.1094], ["Ni", "2a", 0, 0, 0], ["Ni", "4i", 0.3437, 0, 0.4458], ["Pd", "4i", 0.3205, 0, 0.7724]], "relaxed_in": "r²SCAN", "before_relaxation": {"source": "a calculated one from the Alexandria database", "space_group": "C2/m", "cell": {"a": 8.451, "b": 3.854, "c": 8.201, "beta": 107.33}, "sites": [["Ti", "4i", 0.0278, 0, 0.3443], ["Ti", "4i", 0.337, 0, 0.1094], ["Ni", "2a", 0, 0, 0], ["Ni", "4i", 0.3436, 0, 0.4467], ["Pd", "4i", 0.3222, 0, 0.774]]}}, "notes_on_the_results": {"notes": ["The magnetic order is undecided, since the lowest states are too close to rank with confidence."]}, "run_times": {"relaxation_and_ground_state": ["The learned potential PET-OMat, first guess at the structure, which DFT may not use (9 atoms): 12 s on 4 vCPUs (AMD EPYC).", "r²SCAN single point, 2 runs (9 atoms): 14 s (384 k-points, light settings) and 15 s (72 k-points, spin-polarised) on 4 vCPUs (AMD EPYC).", "r²SCAN single point, 27 runs (spin-polarised): from 10 s (9 atoms, 384 k-points, light settings) to 64 s (18 atoms, 192 k-points, light settings) on 16 vCPUs, summing to 13 min.", "r²SCAN relaxation, 2 runs (spin-polarised, 5 steps): 16 s (9 atoms, 300 k-points) and 95 s (18 atoms, 392 k-points) on 16 vCPUs (AMD EPYC).", "r²SCAN single point, 2 runs (18 atoms, 192 k-points, spin-polarised, light settings): 78 s to 3.5 min each on 16 vCPUs (AMD EPYC).", "r²SCAN single point with band energies (9 atoms, 784 k-points, bands at 546 k-points, spin-polarised): 40 s on 16 vCPUs (AMD EPYC).", "Together these used 5.4 vCPU-hours."]}}